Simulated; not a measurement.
{"formula": "CaMgS2", "space_group": "P4/mmm", "property": "band gap under pressure", "method": {"name": "r²SCAN, from cells of slightly less and more volume with the shape and atoms relaxed, at 0 K", "program": "dft", "known_error": "In our tests of r²SCAN on nine mostly stiff crystals without moments, the gap's dE/d ln V was on average 1.0 eV from the measured one and its dE/dP 7 meV per GPa, though a soft crystal's error per GPa can be many times that."}, "notes": ["The remaining notes are on the crystal's structure and ground state.", "The gap in r²SCAN is typically 20 to 30% too narrow, by our tests."], "caution": "The crystal's structure or ground state is in some doubt; see the notes after the results.", "values": {"gap_slope_with_pressure_meV_per_GPa": 26.5, "gap_slope_with_log_volume_eV": -1.81, "least_direct_gap_slope_with_log_volume_eV": -4.39, "hydrostatic_bulk_modulus_GPa": 68.3}, "structure": {"cell": {"a": 3.877, "c": 5.48}, "sites": [["Ca", "1a", 0, 0, 0], ["Mg", "1d", 0.5, 0.5, 0.5], ["S", "1b", 0, 0, 0.5], ["S", "1c", 0.5, 0.5, 0]], "relaxed_in": "r²SCAN", "starting_structure": "a calculated one from the Open Quantum Materials Database"}, "ground_state": {"method": "r²SCAN", "program": "dft", "energy_above_hull_meV_per_atom": 80, "band_gap_eV": 2.82, "magnetic_order": "none"}, "notes_on_the_results": {"notes": ["With 2% less and more volume (steps of 0.02 in ln V), and the shape and atoms relaxed, the pressure changes by +1.42 and −1.31 GPa, which is a bulk modulus of 68.3 GPa. Each 1% of volume changes a by 0.33% and c by 0.33%.", "The r²SCAN gap changes by +36 meV when squeezed and by −36 meV when stretched, so dE/d ln V is −1.81 eV and dE/dP is 26.5 meV per GPa.", "The least direct gap changes by +88 meV when squeezed and by −87 meV when stretched, so its dE/d ln V is −4.39 eV and its dE/dP is 64.3 meV per GPa.", "The remaining notes are on the crystal's structure and ground state.", "Another structure of this formula, one from the Materials Project in space group R-3m, lies 51 meV per atom below the crystal."]}, "run_times": {"this_property": ["r²SCAN relaxation in a fixed cell, 5 runs (4 atoms, 490 k-points, 1 step): 7 to 9 s each on 4 vCPUs (Intel Xeon), summing to 40 s.", "r²SCAN single point with band energies, 3 runs (4 atoms): from 8 s to 9 s (both of those: 108 k-points, bands at 49 k-points) on 4 vCPUs (Intel Xeon), summing to 25 s.", "Together these used 4.3 vCPU-minutes."]}}